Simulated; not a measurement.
{"formula": "Ba4RhSbO8", "space_group": "Cmmm", "property": "point defect", "of": {"defect": "interstitial O"}, "method": {"name": "HSE06 supercell at one k-point, with the atoms held where r²SCAN left them after a search in PBEsol, and corrected for its size", "program": "VASP 6.6.1, with our DFT code for the band gap and the permittivities, and pydefect 0.10.1 for the correction"}, "notes": ["Charges from 0 to −2 were calculated, in a supercell of 84 atoms whose images lie 11.5 Å apart. There, at one mean-value k-point, away from Γ, VASP relaxed ten defect structures with PBEsol, and then, with r²SCAN, the best at each charge that the defect held. A relaxation stops, often at its first step in the second functional, once it is predicted to gain under 4 meV more in the first or 8 meV in the second, and that gain is counted. One that runs out of steps may have up to 50 meV left. The size correction (after Kumagai and Oba) uses a static permittivity of 12.8 to 15.8 by axis.", "Only its likeliest places were calculated, so a lower one may have been missed. Only the nearest neighbours are listed, so longer bonds may be left out."], "caution": "Some of these results are doubtful; see the notes after them.", "values": {"host_band_gap_eV": 1.84, "stable_charges": [0], "further_charges_may_be_stable": true, "transition_levels": []}, "structure": {"cell": {"a": 5.76, "b": 13.321, "c": 5.76}, "sites": [["Ba", "4i", 0, 0.3535, 0], ["Ba", "4j", 0, 0.144, 0.5], ["Rh", "2a", 0, 0, 0], ["Sb", "2c", 0.5, 0, 0.5], ["O", "4i", 0, 0.158, 0], ["O", "4j", 0, 0.3509, 0.5], ["O", "8o", 0.2535, 0, 0.2576]], "relaxed_in": "r²SCAN", "starting_structure": "a guess, made by putting other elements into another crystal's structure, and relaxing or resizing it with learned potentials"}, "ground_state": {"method": "r²SCAN", "program": "our DFT code", "energy_above_hull_meV_per_atom": 0, "magnetic_order": "none"}, "notes_on_the_results": {"notes": ["VASP then ran HSE06 on three of the defect's structures and on the perfect cell, with the atoms held. Those are the states that were stable in r²SCAN or might become so, and the hybrid hasn't tested any other charge. The valence-band top is the perfect cell's highest level, moved by r²SCAN's step from its k-point to the true top, and the gap of 1.8 eV is HSE06's by our DFT code. These values leave out spin–orbit coupling, which narrows the ground state's gap by 0.02 eV.", "The defect is neutral at every Fermi level, with no level found in the gap. No positive state was found to be stable in the gap. No negative state was found to be stable in the gap (though the crossing (0/−2) lies only 0.06 eV inside the conduction band).", "Counting from the valence-band top, the study from r²SCAN's energies, in the same gap, has (0/−2) at 1.84 eV.", "At a charge of 0, it has 1 O at 1.47 Å.", "At a charge of 0, HSE06 leaves a force of 1.2 eV/Å, net of any in the perfect cell, on an atom, so that state might gain up to some tenths of an eV by relaxing.", "No run was made at a positive charge, since the search stops where PBEsol shows no level of the defect's own for more holes, so such a state isn't ruled out. Not every starting structure settled in the search for a distortion that traps a hole at a charge of −2, so a lower state at a charge of −1 may have been missed.", "The remaining notes are on the crystal's structure and ground state.", "In our tests on compounds of Rh, Ir, Pd, Pt or Au with oxygen or a halogen, so narrow a gap in r²SCAN was typically 45 to 65% narrower than HSE06's, which may itself be too wide."], "on_the_method": {"known_error": "This sort of defect wasn't checked systematically, but donors' levels deeper than 0.1 eV were 0.3 eV from measured ones on average, and anion vacancies' 0.5 eV."}}, "run_times": {"this_property": ["Our DFT code, r²SCAN single point (14 atoms, 48 k-points): 5 s on 4 vCPUs (AMD EPYC).", "Our DFT code, HSE06 single point with band energies (14 atoms, 90 k-points, bands at 4 k-points): 2.3 min on 16 vCPUs (Intel Xeon).", "Our DFT code, r²SCAN single point with band energies (14 atoms, 90 k-points, bands at 4 k-points): 10 s on 4 vCPUs (AMD EPYC).", "Our DFT code, r²SCAN DFPT Γ-point phonons, permittivity and Born charges with their ground state (14 atoms, 200 k-points, further k-points of its own for the field's response): 98 s on 16 vCPUs (AMD EPYC).", "pydefect, finite-size charge corrections, 8 runs: 2 s each on 4 vCPUs, summing to 16 s.", "Its runs, timed or not, include those on the perfect crystal, and the semilocal search for the defect's structures."]}}